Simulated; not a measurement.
{"formula": "Ca3Y", "space_group": "R-3m", "property": "orbital make-up of the electronic states", "method": {"name": "r²SCAN, with Löwdin's projections of the states", "program": "our DFT code", "known_error": "In our tests on 61 crystals, our DFT code and VASP agreed within 0.05 eV on a centre and 1 point on a share nine times in ten, but another choice of orbitals often changes a share by 10 to 60% of itself, and typically moves a centre by 0.1 eV, or by 0.3 for an early metal's d and 0.7 for a metal's p."}, "notes": ["Our DFT code projects the states on free atoms' orbitals, made orthogonal by Löwdin's method, and our own script averages over energy, so counts and shares are approximate.", "A shell's centre is the mean energy of the middle 80% of its filled states, over all its element's atoms, and its marks are the means around their 10% and 90% points. Its count includes its share of the bonds, so a formally empty shell has one too.", "Energies are from the Fermi level, and states are counted down to −17 eV. A shell may have gaps between its marks, so its centre is a mean and needn't be a level. Weight in a distant band can pull a mark far out, and the centre too.", "Densities of states are of both spins, and are converged to about 5%, except beside narrow peaks and in dips. Those at the Fermi level are averaged over about 0.1 eV, so beside a steep edge they take in its tail.", "The rest of the states lies in shells that aren't named, such as most elements' outer s, or in no orbital, as between the atoms. Most metals' empty p shells aren't projected on, so their neighbours' counts and shares take in part of that weight.", "The empty d shell of Ca is projected on for the shares, and not for the counts.", "The d shells of Ca and Y are wide enough to take in part of the neighbours' states, so their weight in the filled states and at the Fermi level can be too high.", "The remaining notes are on the crystal's structure and ground state.", "r²SCAN can give a metal moments that are too large, or that the real one lacks, and can choose the wrong order."], "caution": "The crystal's structure or ground state is in some doubt; see the notes after the results.", "structure": {"cell": {"a": 3.821, "c": 38.22}, "sites": [["Ca", "3a", 0, 0, 0], ["Ca", "6c", 0, 0, 0.2467], ["Y", "3b", 0, 0, 0.5]], "relaxed_in": "r²SCAN", "starting_structure": "a calculated one from the Alexandria database"}, "values": {"filled_shells": {"Y 4d": {"electrons_per_atom": 2.1, "centre_eV": -0.6, "lower_mark_eV": -1.6, "upper_mark_eV": -0.1}}, "states_at_the_fermi_level_per_eV_per_atom": 1.0, "mean_states_per_eV_per_atom_in_ranges_from_the_fermi_level": {"−1.5 to 0 eV": 0.96, "−0.3 to 0 eV": 1.49, "0 to 0.3 eV": 0.74, "0 to 1.5 eV": 1.27}, "shares_at_the_fermi_level_percent": {"Ca 3d": 44, "Y 4d": 33, "the rest": 23}, "states_at_the_fermi_level_per_eV_per_atom_of_its_element": {"Ca 3d": 0.58, "Y 4d": 1.32}}, "ground_state": {"method": "r²SCAN", "program": "our DFT code", "energy_above_hull_meV_per_atom": 65, "magnetic_order": "antiferromagnetic"}, "notes_on_the_results": {"notes": ["Within 1.5 eV of the Fermi level the density of states, per eV and atom and averaged over about 0.1 eV, is highest (1.75) at +0.60 eV. Within 1.5 eV of the Fermi level it is lowest (0.57) at the lower end of that range.", "The remaining notes are on the crystal's structure and ground state.", "Another structure of this formula, one from Alexandria in space group P4/nmm, lies 29 meV per atom below the crystal."]}, "run_times": {"this_property": ["Our DFT code, r²SCAN single point with density of states, 2 runs (8 atoms, 11×11×11 k-mesh, 20×20×20 k-mesh for the density of states, spin-polarised): 93 s each on 16 vCPUs (AMD EPYC).", "Of these, the runs added for the analysis of the shells (methods run: r²SCAN) used 25 vCPU-minutes.", "Of these, the runs added for the analysis of the Fermi level (methods run: r²SCAN) used 25 vCPU-minutes.", "A calculation may also rest on runs that weren't added for it."]}}